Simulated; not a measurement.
{"formula": "Ti3Ni4P4", "space_group": "Pm", "property": "band gap", "method": {"name": "HSE06, without phonons or spin–orbit coupling", "program": "dft", "known_error": "In our tests HSE06 closed several narrow gaps, of up to 0.3 eV, and an optical one of 0.75 eV. A zero can also be false where the real crystal has a lower symmetry."}, "structure": {"cell": {"a": 5.988, "b": 3.542, "c": 6.785, "beta": 90.17}, "sites": [["Ti", "1a", 0, 0, 0], ["Ti", "1a", 0.4955, 0, 0.85], ["Ti", "1b", 0.5505, 0.5, 0.4887], ["Ni", "1a", 0.3922, 0, 0.2319], ["Ni", "1a", 0.8859, 0, 0.6092], ["Ni", "1b", 0.1685, 0.5, 0.7271], ["Ni", "1b", 0.6647, 0.5, 0.1121], ["P", "1a", 0.2579, 0, 0.5403], ["P", "1a", 0.7781, 0, 0.2955], ["P", "1b", 0.2845, 0.5, 0.0544], ["P", "1b", 0.7908, 0.5, 0.7966]], "relaxed_in": "r²SCAN", "starting_structure": "a calculated one from the Open Quantum Materials Database"}, "values": {"band_gap_eV": 0.0}, "ground_state": {"method": "r²SCAN", "program": "dft", "energy_above_hull_meV_per_atom": 0, "band_gap_eV": 0.0, "magnetic_order": "none"}, "notes_on_the_results": {"notes": ["The valence and conduction bands overlap, by at least 0.42 eV."]}, "run_times": {"this_property": ["HSE06 single point with band energies (11 atoms, 96 k-points, bands at 14 k-points): 38 s on 16 vCPUs (AMD EPYC)."]}}